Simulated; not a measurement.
{"guest": "Ti", "face": "CoSi₂(111)", "about": "Ti in place of Co, from the face inwards. That bears on whether it gathers at the face of a growing film of CoSi2, or is buried in it. The face was cut from the crystal with a = 5.35 Å, with Si outermost. ", "method": "Plane-wave PAW DFT in VASP 6.6.1, with its usual datasets at 450 eV. rev-vdW-DF2 made the structures, from the proposals of the learned potential PET-MAD. RPBE, BEEF-vdW and r²SCAN+rVV10 are single points on those, with all lengths scaled to each one's own lattice. The face is an ideal one, in a small cell with no other defect, and energies are electronic unless they say otherwise. The slab is Co16Si32, 10.7 Å thick with its lowest 12 atoms held, in a cell of 0.50 nm² by 24.3 Å. Its k-mesh is 3×3 for structures and 5×5 for energies, which are extrapolated from a Gaussian smearing of 0.2 eV, and have a dipole correction. The slab's runs have no spin, and each state was tested for a magnet from one start in rev-vdW-DF2. Against rev-vdW-DF2's, lengths are +0.7% in RPBE, +0.2% in BEEF-vdW, -0.7% in r²SCAN+rVV10. The guest is counted from solid Ti, and the atom that it replaces from ferromagnetic solid Co, which needn't be in equilibrium with this compound.", "search": "One Co atom was replaced in each of 2 of its planes. At each site, PET-MAD relaxed 32 starts up to 1.5 Å off the site, and DFT the lowest one or two that stayed within 2.4 Å of it and left the other atoms on theirs. Any structure in which whole planes of the film had slid was set aside, even if lower, since these values are for the unfaulted film. The guest may be lower between the atoms, on top of the face, or where a neighbour has filled the site, none of which is sought here, and nor is any barrier.", "known_errors": ["Our check against measurements, mostly quoted ones, had only lone atoms in pure metals, with no halogen and only two on a lattice site. It added the interstitials' zero-point energies. For the deepest H's energy against the enthalpy of solution in the bulk, in 14 cases (H), rev-vdW-DF2 was off by a mean 0.11 eV (24% of their mean size), and by 21% in the changes between them, which met our mark. The first figure is 42% in RPBE, 52% in BEEF-vdW and 23% in r²SCAN+rVV10. For the face's state against the deepest, beside the enthalpy of segregation, in 15 cases (C, S, Si and H), rev-vdW-DF2 was off by a mean 0.29 eV (23% of their mean size), and by 56% in the changes between them, which missed our mark. The first figure is 25% in RPBE, 25% in BEEF-vdW and 30% in r²SCAN+rVV10. Those on a lattice site were off by 0.70 eV (50%) and 0.75 eV (79%), against measurements that we had marked beforehand as weak.", "In random samples, the differences between a case's states and tops moved by a mean 0.01 eV (1% of their mean size) and at most 0.10 eV, in 174 cases, with two more k-points each way in rev-vdW-DF2. Lone atoms' formation energies then moved by a mean 0.01 eV (1% of their mean size) and at most 0.14 eV, in 171 cases. The Bader charges' grid wasn't tested.", "Our DFT code, a second code with its own datasets, differed on the energies between states and tops by a mean 0.02 eV (1% of their mean size) and at most 0.14 eV, in 122 cases, and in r²SCAN+rVV10 by a mean 0.02 eV (1% of their mean size) and at most 0.15 eV, in 122 cases. It didn't repeat the formation energies.", "On lattice sites, a larger slab moved those differences in rev-vdW-DF2 by a mean 0.11 eV (13% of their mean size) and at most 0.53 eV, in 18 cases, and the formation energies by a mean 0.09 eV (5% of their mean size) and at most 0.59 eV, in 20 cases.", "Between the atoms, a larger slab moved those differences in rev-vdW-DF2 by a mean 0.08 eV (4% of their mean size) and at most 0.37 eV, in 9 cases, and the formation energies by a mean 0.05 eV (4% of their mean size) and at most 0.20 eV, in 9 cases.", "With three times the starts, on the same potential, 1 of 119 states and 1 of 15 tops were new or over 0.05 eV lower."], "sites": [{"site_under_the_outermost_atoms_Å": 0.7, "the_guest_lies": "in the site", "formation_energy_eV": {"rev-vdW-DF2": 0.91, "RPBE": 0.89, "BEEF-vdW": 0.81, "r²SCAN+rVV10": 0.86, "range": "0.10 eV, 12% of their mean size", "signs": "agree"}, "energy_over_that_at_3.8_Å_eV": {"rev-vdW-DF2": -0.76, "RPBE": -0.64, "BEEF-vdW": -0.73, "r²SCAN+rVV10": -0.65, "range": "0.12 eV, 17% of their mean size", "signs": "agree"}, "in_rev-vdW-DF2": {"move_off_the_site_Å": 0.46, "height_over_the_clean_face's_outermost_atoms_Å": -0.23, "nearest_neighbours_Å": {"Si": [2.57, 2.57, 2.57, 2.58, 2.58, 2.58, 2.69]}, "bader_charge_e": 1.13, "largest_move_of_a_film_atom_Å": 0.55, "it_and_its_neighbours_Å": "Ti 0.00 0.00 -0.23; Si 1.97 -1.58 0.21; Si 0.39 2.50 0.21; Si -2.36 -0.92 0.21; Si 1.78 1.40 -1.47; Si -2.10 0.84 -1.47; Si 0.33 -2.24 -1.47; Si 0.00 0.00 -2.91"}}, {"site_under_the_outermost_atoms_Å": 3.8, "the_guest_lies": "in the site", "formation_energy_eV": {"rev-vdW-DF2": 1.67, "RPBE": 1.53, "BEEF-vdW": 1.54, "r²SCAN+rVV10": 1.51, "range": "0.16 eV, 10% of their mean size", "signs": "agree"}, "in_rev-vdW-DF2": {"move_off_the_site_Å": 0.76, "height_over_the_clean_face's_outermost_atoms_Å": -3.01, "nearest_neighbours_Å": {"Si": [2.45, 2.45, 2.45, 2.58, 2.68, 2.68, 2.68, 2.9]}, "bader_charge_e": 1.08, "largest_move_of_a_film_atom_Å": 1.03, "it_and_its_neighbours_Å": "Ti 0.00 0.00 -3.01; Si 2.23 -1.01 -2.97; Si -2.00 -1.43 -2.97; Si -0.24 2.44 -2.97; Si 0.00 0.00 -0.43; Si 2.01 0.91 -4.53; Si -1.79 1.29 -4.53; Si -0.22 -2.19 -4.53; Si 0.00 0.00 -5.91"}}], "doubts": ["Some of these results are doubtful; see the notes after them."], "notes_on_the_results": {"doubts": ["The state at 3.8 Å isn't the lowest that was found. A structure with the guest over 2.4 Å from the site lies 0.20 eV lower, in rev-vdW-DF2 on the structures' mesh, and such structures weren't sought for themselves."]}, "run_times": ["rev-vdW-DF2 single points on a crystal at several volumes in VASP, 3 runs (2 to 3 atoms): 390 to 539 s each on 16 vCPUs (AMD EPYC).", "RPBE single points on a crystal at several volumes in VASP, 3 runs (2 to 3 atoms): 37 to 76 s each on 16 vCPUs (AMD EPYC).", "BEEF-vdW single points on a crystal at several volumes in VASP, 3 runs (2 to 3 atoms): 399 to 542 s each on 16 vCPUs (AMD EPYC).", "r²SCAN+rVV10 single points on a crystal at several volumes in VASP, 3 runs (2 to 3 atoms): 148 to 214 s each on 16 vCPUs (AMD EPYC).", "a search with the learned potential PET-MAD, 3 runs (48 atoms): 49 to 113 s each on 16 vCPUs (AMD EPYC).", "rev-vdW-DF2 relaxation of a slab in VASP, with the learned potential PET-MAD choosing the steps, 7 runs (48 atoms): 300 to 623 s each on 16 vCPUs (AMD EPYC).", "rev-vdW-DF2 single point on a slab in VASP, with Bader's charges by critic2, 3 runs (48 atoms): 288 to 617 s each on 16 vCPUs (AMD EPYC, Intel Xeon).", "RPBE, BEEF-vdW and r²SCAN+rVV10 single points on a slab in VASP, 3 runs (48 atoms): 1,640 to 2,440 s each on 16 vCPUs (AMD EPYC).", "rev-vdW-DF2 test for spin in VASP, 3 runs (48 atoms): 543 to 1,141 s each on 16 vCPUs (AMD EPYC, Intel Xeon)."]}